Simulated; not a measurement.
{"formula": "Cs2Zn2PuTe4", "space_group": "C2/m", "property": "relaxed structure and formation energy", "method": {"name": "r²SCAN+rVV10", "program": "dft", "known_error": "On compounds of Pa to Cm in our tests, with or without rVV10, it missed over 50 measured formation enthalpies by 0.07 to 0.08 eV per atom and 147 volumes by 2.2% on average."}, "notes": ["A learned potential took the relaxation's first steps, and DFT finished it. No distortion of lower symmetry was looked for, except any that an order of spins or orbitals brings, so the crystal may be unstable against one.", "The values with spin–orbit coupling rest on a further run, with no atom moved and the spins started along c. All the others leave it out. With Pa to Cm we haven't tested the coupling's effect on the formation energy against measurement, and it can differ much between functionals and between programs.", "The hull is built from a list of measured and predicted phases of these elements, in the same method. Most of those were relaxed by a learned potential and then loosely by DFT, which in a few left the potential's cell as it was.", "In our tests the cohesive energies of Th to Cm missed by up to 1 eV per atom.", "The density takes Pu's mass number as 244.", "The states at the Fermi level are averaged over about 0.1 eV.", "A label such as Te1 counts that element's sites, in the structure's order.", "The formation energy is relative to bcc Cs, hcp Zn, distorted δ-Pu (not its usual form, antiferromagnetic in r²SCAN+rVV10, unlike the real metal) and trigonal Te.", "Our list of phases has no other structure of this formula, so none was compared.", "A partly filled 5f shell has several states in r²SCAN, and a calculation can end in one that is up to 0.1 eV per atom above the lowest, with another gap and another ranking of the magnetic orders. In our tests, r²SCAN's volumes for metals with moments on plutonium ran from 6% too small to 10% too large.", "The moments on plutonium are the spins alone, without the orbital moment, which opposes the spin and is usually as large or larger. The real moments on plutonium, and their order, may be quite different, and in many such metals they vanish. With five 5f electrons plutonium's real moment is about 1 μB at most, and with six it is zero, so a larger spin here doesn't mean a larger real moment.", "Plutonium has no stable isotope, so this crystal is radioactive.", "r²SCAN+rVV10 can give a metal moments that are too large, or that the real one lacks, and can choose the wrong order."], "caution": "Some of these results are doubtful; see the notes after them.", "values": {"formation_energy_eV_per_atom": -1.024, "energy_above_hull_meV_per_atom": 60, "cohesive_energy_eV_per_atom": 3.1, "band_gap_eV": 0.0, "states_at_fermi_level_per_eV_per_atom": 0.28, "unenhanced_sommerfeld_coefficient_mJ_per_K2_per_mol_of_atoms": 0.67, "density_g_per_cm3": 5.95, "volume_Å3_per_atom": 35.7, "magnetic_order": "ferromagnetic", "kind_of_order_is_decided_in_this_method": false, "net_moment_μB_per_formula_unit": 5.61, "formation_energy_with_spin_orbit_eV_per_atom": -0.996, "band_gap_with_spin_orbit_eV": 0.0, "states_at_fermi_level_with_spin_orbit_per_eV_per_atom": 0.43, "dimensions_of_bonding": 3, "is_polar": false, "nearest_neighbours_Å": {"Zn–Te": 2.64, "Pu–Te": 3.2, "Cs–Te": 3.81}, "neighbours": {"Cs": "7 Te at 3.81 to 4.01 Å", "Zn": "4 Te (1 at 2.64, 2 at 2.73 and 1 at 2.77 Å), 2 Zn at 3.47 Å and 2 Pu at 3.69 Å [ZnTe₄ tetrahedron, angles 102 to 115°]", "Pu": "6 Te (4 at 3.20 and 2 at 3.24 Å) and 4 Zn at 3.69 Å [PuTe₆ octahedron]", "Te1": "3 Zn (2 at 2.73 and 1 at 2.77 Å), 1 Pu at 3.24 Å and 3 Cs (2 at 3.86 and 1 at 4.01 Å)", "Te2": "1 Zn at 2.64 Å, 2 Pu at 3.20 Å and 4 Cs (2 at 3.81 and 2 at 3.88 Å)"}, "lowest_mixture_of_other_formulas": [{"formula": "Cs2Zn3Te4", "space_group": "Ibam", "share_of_atoms": 0.52, "formation_energy_eV_per_atom": -0.86, "structure_is_by_analogy": true}, {"formula": "CsPuTe2", "space_group": "P6_3/mmc", "share_of_atoms": 0.427, "formation_energy_eV_per_atom": -1.468, "structure_is_from": "Alexandria"}, {"formula": "PuZn11", "space_group": "I4_1/amd", "share_of_atoms": 0.053, "formation_energy_eV_per_atom": -0.197, "structure_is_by_analogy": true}], "energy_above_that_mixture_meV_per_atom": 60}, "structure": {"cell": {"a": 16.673, "b": 4.602, "c": 8.824, "beta": 108.36}, "sites": [["Cs", "4i", 0.1327, 0, 0.5519], ["Zn", "4i", 0.3303, 0, 0.017], ["Pu", "2a", 0, 0, 0], ["Te", "4i", 0.2036, 0, 0.1576], ["Te", "4i", 0.4803, 0, 0.2371]], "relaxed_in": "r²SCAN+rVV10", "before_relaxation": {"source": "a calculated one from the Alexandria database", "space_group": "C2/m", "cell": {"a": 16.832, "b": 4.645, "c": 8.957, "beta": 107.81}, "sites": [["Cs", "4i", 0.1323, 0, 0.5562], ["Zn", "4i", 0.3316, 0, 0.0177], ["Pu", "2a", 0, 0, 0], ["Te", "4i", 0.2026, 0, 0.157], ["Te", "4i", 0.4825, 0, 0.233]]}}, "notes_on_the_results": {"notes": ["Through its 4 Te, Zn shares edges with 2 Zn and 2 Pu, and corners with 2 Zn (Zn–Te–Zn 115°) and 1 Pu. Through its 6 Te, Pu shares edges with 4 Zn and 2 Pu, and corners with 2 Zn. That count leaves out Cs.", "The magnetic order is undecided, since the lowest states are too close to rank with confidence.", "It has no gap, as the valence and conduction bands overlap, by at least 0.56 eV. DFT can miss strong correlation in the 5f bands of plutonium, so the real states at the Fermi level may be quite different.", "With spin–orbit coupling it has no gap, as the valence and conduction bands, of both spins together, overlap by at least 0.41 eV. Without it there is none, as they overlap by at least 0.53 eV. The two overlaps come from different k-points, so a change in them needn't all be the coupling's."]}, "run_times": {"relaxation_and_ground_state": ["The learned potential PET-OMat, first guess at the structure, which DFT may not use (9 atoms): 8 s on 4 vCPUs (AMD EPYC).", "r²SCAN+rVV10 single point (9 atoms, 36 k-points, spin-polarised): 7.5 min on 4 vCPUs (Intel Xeon).", "r²SCAN+rVV10 single point, 11 runs (spin-polarised): from 35 s (9 atoms, 160 k-points, light settings) to 10 min (18 atoms, 144 k-points) on 16 vCPUs (Intel Xeon), summing to 38 min.", "r²SCAN+rVV10 single point (36 atoms, 60 k-points, spin-polarised, light settings): 38 min on 32 vCPUs (Intel Xeon).", "r²SCAN+rVV10 relaxation, 6 runs (spin-polarised): from 5.2 min (9 atoms, 135 k-points, 7 steps) to 14 min (18 atoms, 80 k-points, 5 steps) on 16 vCPUs (Intel Xeon), summing to 60 min.", "r²SCAN+rVV10 relaxation, 2 runs (18 atoms, spin-polarised): 14 min (80 k-points, 5 steps) and 19 min (144 k-points, 4 steps) on 32 vCPUs (Intel Xeon).", "r²SCAN+rVV10 single point with band energies, 3 runs (9 atoms, 288 k-points, spin-polarised): from 3.8 min (bands at 15 k-points) to 4.5 min (bands at 225 k-points) on 16 vCPUs (Intel Xeon), summing to 12 min.", "r²SCAN+rVV10 single point with density of states (9 atoms, 80 k-points, 640-point k-mesh for the density of states, spin-polarised): 3.8 min on 16 vCPUs (Intel Xeon).", "r²SCAN+rVV10+SOC single point with density of states (9 atoms, 80 k-points, 640-point k-mesh for the density of states): 16 min on 16 vCPUs (Intel Xeon).", "r²SCAN+rVV10+SOC single point with band energies (9 atoms, 80 k-points, bands at 18 k-points): 5.8 min on 16 vCPUs (Intel Xeon).", "Together these used 75 vCPU-hours."]}}